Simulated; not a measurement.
{"formula": "CH3N4NaO2", "space_group": "P2_1/c", "property": "relaxed structure and formation energy", "method": {"name": "r²SCAN+rVV10", "program": "dft", "known_error": "On molecular and organic crystals with hydrogen in our tests, none with a Hubbard U, it put 14 formation energies 0.1 eV per atom below their measured enthalpies, and made volumes 5% too small, on average. Its competing phases and elements may have used any of our builds. Put on one zero, their energies agreed within 0.13 meV per atom in nine of ten, but about one magnetic run in fifty ended in another state."}, "notes": ["The hull is built from a list of measured and predicted phases of these elements, in the same method. Most of those were relaxed by a learned potential and then loosely by DFT, which in a few left the potential's cell as it was.", "The formation energy leaves out zero-point energy, which matters with so much hydrogen, and in our tests those of compounds rich in N–H bonds lay 0.06 to 0.19 eV per atom below their measured enthalpies.", "An organic compound can lie far above the hull and still keep, since its bonds change only over high barriers.", "The groups are judged by their atoms' distances, and leave out bonds to metals.", "A label such as O1 counts that element's sites, in the structure's order.", "The formation energy is relative to bcc Na, graphite, O₂ molecules, N₂ molecules and H₂ molecules.", "Our list of phases has no other structure of this formula, so none was compared.", "The gap in r²SCAN+rVV10 is typically 20 to 30% too narrow, by our tests."], "caution": "Some of these results are doubtful; see the notes after them.", "structure": {"cell": {"a": 3.433, "b": 15.153, "c": 8.569, "beta": 107.64}, "sites": [["Na", "4e", 0.1402, 0.0735, 0.3713], ["C", "4e", 0.0534, 0.6364, 0.8155], ["O", "4e", 0.2093, 0.581, 0.9263], ["O", "4e", 0.4753, 0.0487, 0.1744], ["N", "4e", 0.0975, 0.2364, 0.3163], ["N", "4e", 0.1268, 0.7251, 0.8225], ["N", "4e", 0.2243, 0.1224, 0.8333], ["N", "4e", 0.3043, 0.2013, 0.9068], ["H", "4e", 0.3264, 0.7392, 0.4176], ["H", "4e", 0.3611, 0.0718, 0.0644], ["H", "4e", 0.5333, 0.5137, 0.6586]], "relaxed_in": "r²SCAN+rVV10", "before_relaxation": {"source": "a measured one from the Crystallography Open Database", "space_group": "P2_1/c", "cell": {"a": 3.539, "b": 15.151, "c": 8.829, "beta": 109.08}, "sites": [["Na", "4e", 0.1497, 0.0739, 0.3752], ["C", "4e", 0.0431, 0.6363, 0.8168], ["O", "4e", 0.1954, 0.5815, 0.9274], ["O", "4e", 0.4734, 0.0513, 0.1795], ["N", "4e", 0.1013, 0.2374, 0.315], ["N", "4e", 0.1189, 0.7237, 0.8236], ["N", "4e", 0.2291, 0.1216, 0.8289], ["N", "4e", 0.3063, 0.2001, 0.9037], ["H", "4e", 0.2829, 0.7494, 0.4041], ["H", "4e", 0.4109, 0.0899, 0.1055], ["H", "4e", 0.4389, 0.5003, 0.6398]]}}, "values": {"formation_energy_eV_per_atom": -0.611, "energy_above_hull_meV_per_atom": 175, "cohesive_energy_eV_per_atom": 4.31, "band_gap_eV": 4.21, "gap_is_direct": true, "least_direct_gap_eV": 4.21, "density_g_per_cm3": 1.97, "volume_Å3_per_atom": 9.65, "magnetic_order": "none", "covalent_groups_of_non_metals_per_formula_unit": {"CHN4O": 1, "H2O": 1}, "dimensions_of_bonding": 3, "is_polar": false, "nearest_neighbours_Å": {"O–H": 0.97, "N–H": 1.04, "C–O": 1.26, "N–N": 1.29, "Na–O": 2.34}, "neighbours": {"Na": "5 O at 2.34 to 2.42 Å and 1 N at 2.51 Å [NaO₅N octahedron, angles 84 to 95°]", "C": "1 O at 1.26 Å and 2 N at 1.36 Å", "O1": "1 C at 1.26 Å and 3 Na (1 at 2.38 and 2 at 2.39 Å)", "O2": "2 H at 0.97 and 0.98 Å (105° apart) and 2 Na at 2.34 and 2.42 Å (Na–O–Na 92°)", "N1": "2 N at 1.29 and 1.34 Å (106° apart) and 1 Na at 2.51 Å", "N2": "1 H at 1.04 Å, 1 N at 1.34 Å and 1 C at 1.36 Å (N–N–C 110°)", "N3": "1 N at 1.34 Å and 1 C at 1.36 Å (N–N–C 107°)", "N4": "2 N at 1.29 and 1.34 Å (112° apart)", "H1": "1 N at 1.04 Å, facing 1 N at 1.75 Å (N–H···N 168°)", "H2": "1 O at 0.97 Å, facing 1 N at 2.04 Å (O–H···N 170°)", "H3": "1 O at 0.98 Å, facing 1 N at 1.84 Å (O–H···N 165°)"}, "shortest_distances_of_other_pairs_Å": {"Na–Na": 3.43}, "lowest_mixture_of_other_formulas": [{"formula": "NH4CH2O2N", "space_group": "Ibam", "share_of_atoms": 0.333, "formation_energy_eV_per_atom": -0.731, "structure_is_from": "the Materials Project"}, {"formula": "N2", "space_group": "P4_2/mnm", "share_of_atoms": 0.242, "formation_energy_eV_per_atom": -0.047, "structure_is_from": "the Materials Project"}, {"formula": "Na2CO3", "space_group": "C2/m", "share_of_atoms": 0.182, "formation_energy_eV_per_atom": -1.909, "structure_is_from": "the Materials Project"}, {"formula": "NH3", "space_group": "P2_13", "share_of_atoms": 0.121, "formation_energy_eV_per_atom": -0.365, "structure_is_from": "the Materials Project"}, {"formula": "NaCON", "space_group": "R-3c", "share_of_atoms": 0.121, "formation_energy_eV_per_atom": -1.156, "structure_is_from": "our own calculations"}], "energy_above_that_mixture_meV_per_atom": 175}, "measured": ["Measured at 298 K: a = 3.539 Å, b = 15.151 Å, c = 8.829 Å and β = 109.08° (He et al., Dalton Trans., 2017; COD 7043369). The relaxed volume is 5.0% smaller. In the measured cell, the relaxed fractional coordinates put every atom but H within 0.07 Å of its measured place, and every H within 0.45 Å. A measured place of H is often rough, above all where it was found with X-rays, which hardly see H and put it too near the atom that it is bonded to.", "Measured: volume 10.17 Å³/atom (298 K, diffraction)."], "notes_on_the_results": {"notes": ["DFT reaches this structure both by itself and after a learned potential has taken the relaxation's first steps. No distortion of lower symmetry was looked for, except any that an order of spins or orbitals brings, so the crystal may be unstable against one.", "Its volume ends 5% smaller than in the measured structure from which it began.", "Through its 5 O and 1 N, Na shares edges with 4 Na, and corners with 3 C. Through its 1 O and 2 N, C shares corners with 3 Na.", "The relaxed crystal is itself among the listed phases, and the Materials Project or the COD lists a sample in its space group.", "No moments survive from a start with parallel spins.", "The band gap is direct, at Γ. The valence bands are as high at a point near k = (0.02, 0, 0.26), to within 0.01 eV. Here k is in the reciprocal axes of the conventional cell."]}, "run_times": {"relaxation_and_ground_state": ["The learned potential PET-MAD, first guess at the structure, which DFT may not use (44 atoms): 30 s on 4 vCPUs (AMD EPYC).", "r²SCAN+rVV10 single point, 3 runs (44 atoms): from 9 s (20 k-points, spin-polarised) to 18 s (96 k-points) on 16 vCPUs (AMD EPYC), summing to 41 s.", "r²SCAN+rVV10 relaxation, 2 runs (44 atoms): 20 s (20 k-points, 12 steps) and 21 s (16 k-points, 11 steps) on 16 vCPUs (AMD EPYC).", "r²SCAN+rVV10 single point with band energies, 2 runs (44 atoms, 20 k-points): 9 s (bands at 15 k-points) and 12 s (bands at 52 k-points) on 16 vCPUs (AMD EPYC).", "Together these used 29 vCPU-minutes."]}}